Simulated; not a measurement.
{"formula": "Na2TlPuI6", "space_group": "R3", "property": "magnetic ordering temperature, exchange couplings and magnons", "method": {"name": "r²SCAN+U (U = 1 eV on Pu) fit to collinear orders' energies, with a classical Monte Carlo", "program": "The DFT code and UppASD 6.0.2", "known_error": "Our tests had too few crystals with such spins to give its error."}, "notes": ["These values belong to the calculated collinear order, which may well not be the real one, and another order would have others.", "The couplings are from the energies of collinear orders, with the relaxed crystal held. 10 runs were made, in cells of up to 40 atoms. The k-meshes have 8 to 18 points. The order's distortion, which is averaged out of the structure, is left out of these runs too. It lowers the calculated order, so the model can understate that order's stability and its ordering temperature.", "The Curie–Weiss temperature is much rougher than an ordering temperature, and can have the wrong sign where couplings compete.", "With the same couplings, quantum spins S would have mean-field and Curie–Weiss temperatures (S + 1)/S times as large as these classical ones.", "With a U the couplings and magnons may still be too strong. Classical spins order too low, which can hide that in the temperature.", "The remaining notes are on the crystal's structure and ground state.", "r²SCAN+U can choose the wrong magnetic order, or give one to a crystal that really has none."], "caution": "Some of these results are doubtful; see the notes after them.", "values": {"curie_temperature_K": null}, "structure": {"cell": {"a": 8.112, "c": 22.453}, "sites": [["Na", "3a", 0, 0, 0], ["Na", "3a", 0, 0, 0.4879], ["Tl", "3a", 0, 0, 0.1872], ["Pu", "3a", 0, 0, 0.6749], ["I", "9b", 0.0038, 0.3443, 0.4157], ["I", "9b", 0.0162, 0.6294, 0.2542]], "relaxed_in": "r²SCAN+U (U = 1 eV on Pu)", "starting_structure": "a calculated one from the Alexandria database"}, "ground_state": {"method": "r²SCAN+U", "program": "dft", "energy_above_hull_meV_per_atom": 17, "magnetic_order": "ferromagnetic", "kind_of_order_is_decided_in_this_method": false}, "notes_on_the_results": {"notes": ["The fit is too poor for any of the figures below to be given as a value. Such a misfit comes from couplings of more than two spins, from orbitals that are filled differently in different orders, or from longer couplings than could be fitted.", "They are fitted to E = −Σ J e·e over pairs of unit vectors, so a positive J favours parallel spins. There are 2 couplings, out to 8.8 Å, which take in those of longer bonds. Of the couplings, 1 is too small to tell from none, and taken as none. The fit misses the energies by 0.02 meV per spin, where those energies span 0.10 meV per spin. The spins are Pu 5.0 μB, by the orders' net moments. Spin–orbit coupling is left out, and the functional describes the f moments of Pu badly, so what follows may be far from the truth.", "The chief couplings in meV, each with the first atom's number of such neighbours: Pu–Pu +0.02 (6 at 8.11 Å).", "All of one atom's couplings add up to: Pu +0.09 meV.", "In the model this order is stable against every small turn, so no spiral, canting or other order lies lower.", "In a classical Monte Carlo (UppASD) it orders at 0.17 K, against 0.36 K in mean field. In one direction its order has next to no stiffness, since its layers or chains are hardly coupled or since couplings cancel, and a lone layer or chain of such spins never quite orders. So the Monte Carlo's figure is only an estimate: the temperature at which the order spreads across the finite sample that was simulated, or across one of its layers. Whether and where the real crystal orders would depend on its anisotropy and on quantum fluctuations, which are left out. The Curie–Weiss temperature is +0.36 K for these classical spins.", "Magnons, by UppASD's linear spin-wave theory without anisotropy: their band is 0.06 meV wide, and the long waves depend too much on distant couplings to be settled.", "The remaining notes are on the crystal's structure and ground state.", "The ground state's moments on plutonium are the spins alone, without the orbital moments that spin–orbit coupling brings. The real moments on plutonium, and their order, may be quite different, or they may vanish.", "The magnetic order is undecided, since the lowest states are too close to rank with confidence. The spins lie 8.1 Å or more apart and hardly couple, so they would be paramagnetic at all but the lowest temperatures.", "The gap depends on the order: in r²SCAN+U and on the same k-points, another state, with opposed spins and no net moment, has a gap that is 0.08 eV wider.", "An order of the f orbitals shifts atoms by up to 0.03 Å, which is averaged out in the structure that is given."]}, "run_times": {"this_property": ["r²SCAN+U single point, 8 runs (spin-polarised): from 34 s (20 atoms, 12 k-points) to 7.7 min (40 atoms, 8 k-points) on 16 vCPUs (Intel Xeon), summing to 23 min.", "r²SCAN+U single point, 2 runs (20 atoms, 16 k-points, spin-polarised): 3.5 to 6.3 min each on 4 vCPUs (Intel Xeon).", "UppASD, classical Heisenberg Monte Carlo temperature scan with the model's ground state and spin waves (1 spin and 3 couplings per cell, supercells of some thousands of spins): 41 s on 16 vCPUs (AMD EPYC).", "Together these used 6.9 vCPU-hours."]}}